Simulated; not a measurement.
{"property": "migration barrier of a dopant or an impurity", "host": "Al2O3", "host_structure": "corundum", "guest": "Pd", "defect": "interstitial Pd", "charge": 2, "unpaired_electrons": 2, "choice_of_charge": "A rough first look in r²SCAN tried the charges +2, +1 and 0. This one was taken as the lowest of those over part of the gap. It needn't be the stable one at a given Fermi level.", "definition": "The highest point of the lowest path that was found on which the guest can travel without end in at least one direction, counted from the defect's lowest form (a form is a relaxed local minimum), at a fixed charge and spin. As for diffusion in equilibrium, the path needn't pass through that form, though a guest that starts there has to get out of it first. The guest may take a host atom's site while that atom stays beside it (within 3.3 Å for the lowest form, unless the path has a lower one, and about 4.7 Å on the way, or 0.3 Å more in the larger cell). It leaves out the energy to form the defect, and any trapping at others.", "method": "Plane-wave PAW DFT in our DFT code, on the host's r²SCAN lattice, with the supercell fixed and all atoms free. Forms were relaxed from many starts and joined by climbing-image elastic bands, in r²SCAN at 420 eV, in 80 sites with one mean-value k-point. The search then went on from its low forms and hops in 270 sites with the Γ point. In all it took 316 relaxations and 275 bands in r²SCAN. r²SCAN's barrier is from single points on the deciding structures, at 520 eV with one mean-value k-point. HSE06's adds to each of those the change from r²SCAN to HSE06 in the 80-site cell, where both relaxed the forms and the bands. HSE06 had no search of its own. The number of unpaired electrons was held, and a path on which it changes could be lower. A charged cell has a uniform background, and no correction, which would nearly cancel in a barrier. There is no zero-point, thermal, spin–orbit or added dispersion term.", "known_errors": "Against measured barriers of interstitials, r²SCAN missed 13 in covalent semiconductors, mostly silicon, by 0.11 eV on average (at worst 0.75 too low); 5 of H, Li and He in TiO₂, SnO₂ and In₂O₃ by 0.42 eV on average (at worst 1.15 too low); and 10 loosely measured ones, most in nitrides, by 0.43 eV on average (at worst 1.15 too low). HSE06 did about as well. None was of a halogen or in HfO₂, ZrO₂ or Al₂O₃, and a measured barrier can include trapping or be along a harder direction. The search can miss a lower form or path. A second one, with other random starts and twice the effort, moved 3 of 97 barriers by over 0.1 eV. VASP, on the same structures, came within 0.02 eV of 18 r²SCAN barriers of closed-shell defects in hosts with a gap, on average, and 0.11 at worst.", "doubts": ["Some of these results are doubtful; see the notes after them."], "migration_barrier_eV": {"r2SCAN": 2.98, "HSE06": 3.06}, "r2SCAN_barrier_is_for_travel": "in all three dimensions", "directions": {"about": "These are r²SCAN's as relaxed, and those by extent count from form A. Directions and planes are in the conventional cell, and stand for their equivalents, which together may span more dimensions than one path does. All but the lowest had a lighter search, and so are upper bounds.", "r2SCAN_barriers_by_extent_of_travel_eV": {"in all three dimensions": 2.98}}, "path": {"about": "Structures and energies here are r²SCAN's as relaxed, before the final single points, and energies count from form A. A letter stands for all of a form's copies by symmetry, and a hop may be taken either way. Up to five of the lowest forms are listed, with those on the path. Other atoms than those named may lie well off their sites.", "forms": {"A": {"r2SCAN_energy_eV": 0.0, "is": "Pd between the sites. Nearest to the guest are 6 O at 2.09 Å and 2 Al at 2.29 Å."}, "B": {"r2SCAN_energy_eV": 0.02, "is": "Pd on a site of Al, with a displaced Al atom 2.8 Å from it. Nearest to the guest are 6 O at 2.04 to 2.24 Å."}, "C": {"r2SCAN_energy_eV": 0.2, "is": "Pd 0.4 Å from a site of Al, with a displaced Al atom 2.3 Å from it. Nearest to the guest are 6 O at 2.04 to 2.17 Å, 1 Al at 2.26 Å and 1 Al at 2.50 Å."}, "D": {"r2SCAN_energy_eV": 1.39, "is": "Pd between the sites, with a displaced Al atom 3.3 Å from it. Nearest to the guest are 6 O at 2.02 to 2.33 Å."}, "E": {"r2SCAN_energy_eV": 1.56, "is": "Pd on a site of Al, with a displaced Al atom 2.8 Å from it. Nearest to the guest are 6 O at 2.04 to 2.26 Å."}, "F": {"r2SCAN_energy_eV": 1.61, "is": "Pd between the sites. Nearest to the guest are 6 O at 2.07 to 2.15 Å and 2 Al at 2.29 to 2.32 Å."}}, "hops": [{"hop": 1, "between": ["F", "A"], "largest_moves": "Al by 1.5 Å", "r2SCAN_energies_along_it_eV": [1.61, 1.82, 1.39, 0.34, 0.0]}, {"hop": 2, "between": ["F", "C"], "largest_moves": "Pd by 2.6 Å", "r2SCAN_energies_along_it_eV": [1.61, 2.98, 2.66, 2.47, 1.87, 0.55, 0.2], "is_the_highest": true, "its_moments_or_occupations_change_on_the_way": true}], "a_sequence_of_hops_that_repeats": [1, 2, 2, 1], "at_the_highest_saddle": "Nearest to the guest are 3 O at 1.92 to 2.09 Å, 1 Al at 2.28 Å and 1 O at 2.29 Å."}, "other_spins_with_energies_over_this_lowest_form": [{"unpaired_electrons": 0, "is_a_closed_shell": true, "lowest_form_eV": {"r2SCAN": 0.5, "HSE06": 0.51}, "top_of_its_path_eV": {"r2SCAN": 2.42, "HSE06": 2.41}}], "r2SCAN_as_relaxed_by_sites_in_the_supercell_eV": {"80": 2.97, "270": 2.98, "80, for the larger cell's form and saddle": 2.97}, "structures": {"about": "The cells are the host's r²SCAN ones. The atoms are those within 4.5 Å of the guest, in Å from it, as r²SCAN relaxed them. The saddle needn't lie beside the lowest form.", "space_group": "R-3c (167)", "conventional_cell_ang": [[4.759, 0.0, 0.0], [-2.379, 4.121, 0.0], [0.0, 0.0, 12.995]], "supercell_ang": [[-7.138, -12.364, 0.0], [-7.138, 12.364, 0.0], [0.0, -8.242, -12.995]], "lowest_form": ["Pd 0.00 0.00 0.00", "O -1.73 -0.05 -1.18", "O -0.91 1.48 1.17", "O -0.82 -1.52 1.17", "O 0.91 -1.48 -1.18", "O 1.73 0.05 1.17", "O 0.83 1.52 -1.18", "Al 0.00 0.00 2.29", "Al 0.00 0.00 -2.29", "Al -2.48 -1.42 0.25", "Al -0.01 -2.86 -0.25", "Al -2.47 1.44 -0.25", "Al 0.01 2.86 0.25", "Al 2.47 -1.44 0.25", "Al 2.48 1.42 -0.25", "O -3.09 0.13 1.07", "O -1.65 -2.61 -1.07", "O -1.43 2.74 -1.08", "O 1.44 -2.74 1.07", "O 1.66 2.61 1.07", "O 3.09 -0.13 -1.08", "O -1.48 0.03 3.33", "O -0.76 -1.27 -3.33", "O 0.72 -1.30 3.33", "O -0.71 1.30 -3.33", "O 0.77 1.27 3.33", "O 1.48 -0.03 -3.33", "Al -2.42 1.40 2.44", "Al -2.42 -1.39 -2.44", "Al 0.00 -2.79 2.44", "Al 0.00 2.79 -2.44", "Al 2.42 -1.40 -2.44", "Al 2.42 1.40 2.44", "O -3.85 -1.38 -1.08", "O -3.12 2.65 1.08", "O -0.73 -4.03 1.08", "O 0.73 4.03 -1.08", "O 3.12 -2.64 -1.08", "O 3.85 1.38 1.08", "O -3.32 -2.77 1.09", "O -4.06 1.49 -1.09", "O 0.74 -4.26 -1.09", "O -0.74 4.26 1.09", "O 4.06 -1.49 1.09", "O 3.32 2.77 -1.09"], "highest_saddle": ["Pd 0.00 0.00 0.00", "O 0.06 -1.42 -1.30", "O -0.96 0.48 1.66", "O -0.09 1.93 -0.79", "Al 0.90 0.25 -2.08", "O 1.46 -1.14 1.35", "O -2.29 0.30 -0.93", "O 2.35 0.21 -0.89", "Al 0.81 0.39 2.37", "Al -1.82 1.81 -0.03", "Al 0.76 -2.58 -0.06", "O 1.62 1.72 1.36", "O -0.71 -2.45 1.37", "Al -1.70 -1.11 2.07", "Al -1.66 -1.12 -2.12", "O -0.66 0.29 -3.07", "Al 0.70 3.12 0.51", "Al 3.13 -1.07 0.47", "O -0.95 2.97 1.36", "O 2.43 -2.34 -0.83", "O -2.38 -2.38 -0.97", "Al 3.10 1.71 0.00", "O -0.10 -0.99 3.45", "Al -1.64 1.80 2.73", "O 1.61 -0.95 -3.19", "Al 0.76 -2.49 2.65", "O 1.48 1.63 -3.07", "O -3.34 -1.12 1.38", "O -3.13 1.73 1.33", "O 2.16 3.06 -0.84", "Al 0.74 3.11 -2.17", "O 0.02 1.60 3.60", "Al 3.19 -1.10 -2.21", "O 3.81 0.44 1.32", "O -0.01 -4.00 -0.85", "O -0.93 -2.58 -3.11", "O 2.19 0.34 3.55", "O -2.62 3.16 -0.85", "O 1.46 -3.71 1.31", "O -2.52 0.26 3.47", "Al -3.99 0.33 -1.69", "O 0.00 4.36 -0.84", "Al 3.14 1.73 2.66", "O -0.91 3.17 -3.00"]}, "notes_on_the_results": {"doubts": ["If the spin changes on the way, to 0 unpaired electrons, the barrier in r²SCAN could be as low as 2.42 eV. The crossing between the spins wasn't calculated.", "If the spin changes on the way, to 0 unpaired electrons, the barrier in HSE06 could be as low as 2.41 eV. The crossing between the spins wasn't calculated."]}, "warnings_in_any_run_including_those_set_aside": {"cutoff_below_recommended": "The cutoff of 420 eV is below the recommended 500 eV.", "changed_orbitals": "An atom's p, d or f electrons moved to other orbitals or atoms between two SCF runs.", "lost_moment": "An atom or the cell lost its initial magnetic moment.", "changed_spin": "The magnetic moment of an atom or the cell changed by 0.2 Bohr magnetons between two SCF runs.", "neb_electronic_states": "The barrier may be based on energies from two different electronic states.", "neb_end_point": "The first end point is at least 0.398 eV higher than another geometry on the same side of the energy maximum, so the barrier from this end point is underestimated."}, "run_times": ["a first look at one charge, with several r²SCAN relaxations side by side, in our DFT code (81 atoms): 236 s on 16 vCPUs (AMD EPYC).", "a stretch of the search, which is many r²SCAN relaxations and elastic bands, in our DFT code, 6 runs (81 to 271 atoms): 2,255 to 6,293 s each on 16 vCPUs (AMD EPYC).", "r²SCAN single point, in our DFT code, 6 runs (81 atoms): 10 to 17 s each on 16 vCPUs (AMD EPYC).", "r²SCAN single point, at the higher cutoff and on the finer mesh, in our DFT code, 7 runs (271 atoms): 45 to 115 s each on 16 vCPUs (AMD EPYC).", "relaxations in r²SCAN and then in HSE06, in our DFT code, 4 runs (81 atoms): 56 to 100 s each on 16 vCPUs (AMD EPYC).", "elastic bands in r²SCAN and then in HSE06, with their ends' relaxations, in our DFT code, 3 runs (81 atoms): 174 to 569 s each on 16 vCPUs (AMD EPYC).", "HSE06 single point, in our DFT code, 2 runs (81 atoms): 35 to 57 s each on 16 vCPUs (AMD EPYC).", "r²SCAN single points that test a closed shell against spin-polarised states, in our DFT code (271 atoms): 212 s on 16 vCPUs (AMD EPYC).", "r²SCAN and HSE06 single points that test a closed shell against spin-polarised states, in our DFT code, 2 runs (81 atoms): 293 to 318 s each on 16 vCPUs (AMD EPYC)."]}